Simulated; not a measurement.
{"formula": "Sr2GeSe2S2", "space_group": "Ama2", "property": "electronic permittivity and Born charges", "method": {"name": "HSE06 perturbation theory, with the ions held, on the structure from r²SCAN+rVV10", "program": "dft", "known_error": "In our tests of HSE06 on 19 crystals without moments, the electronic permittivity was typically 2% from the measured one, and at worst 35% too low."}, "notes": ["The indices and the reflectance, at normal incidence, hold well below the gap and above the vibrations, and the polarisability is by Clausius and Mossotti's relation. A single permittivity is a mean over directions, and the single index and the reflectance follow from the mean electronic permittivity. The principal indices are listed lowest first, and the birefringence is their spread.", "Tensors have x along a and y in the plane of a and b, and a Born tensor is that of the atom at its site's listed position, with a row for each direction of the field. An element's sites are numbered in the structure's order.", "The structure's stability wasn't tested in HSE06.", "The remaining notes are on the crystal's structure and ground state.", "The gap in r²SCAN+rVV10 is typically 20 to 30% too narrow, by our tests."], "caution": "Some of these results are doubtful; see the notes after them.", "values": {"electronic_permittivity": 5.02, "refractive_index": 2.24, "principal_refractive_indices": [2.165, 2.276, 2.277], "birefringence": 0.112, "reflectance_below_the_gap": 0.146, "electronic_polarisability_Å3_per_formula_unit": 25.5, "electronic_permittivity_tensor": [[5.19, 0, 0], [0, 4.69, 0], [0, 0, 5.18]], "born_charges_e": [{"site": "Sr1", "mean": 2.56, "tensor": [[2.68, 0.32, 0], [0.19, 2.66, 0], [0, 0, 2.33]]}, {"site": "Sr2", "mean": 2.54, "tensor": [[2.42, 0, 0], [0, 2.2, 0.21], [0, -0.13, 3.01]]}, {"site": "Ge", "mean": 2.69, "tensor": [[2.79, 0, 0], [0, 2.43, -0.09], [0, -0.12, 2.84]]}, {"site": "Se", "mean": -1.8, "tensor": [[-2.05, 0, 0.06], [0, -1.46, -0.2], [0.03, -0.17, -1.9]]}, {"site": "S1", "mean": -2.14, "tensor": [[-2.04, 0, 0], [0, -2.16, 0.05], [0, -0.03, -2.23]]}, {"site": "S2", "mean": -2.04, "tensor": [[-1.75, 0, 0], [0, -2.22, 0.3], [0, 0.27, -2.15]]}]}, "structure": {"cell": {"a": 10.034, "b": 10.278, "c": 7.245}, "sites": [["Sr", "4a", 0, 0, 0], ["Sr", "4b", 0.25, 0.1815, 0.4553], ["Ge", "4b", 0.25, 0.2818, 0.9604], ["Se", "8c", 0.0583, 0.2917, 0.1479], ["S", "4b", 0.25, 0.0867, 0.8275], ["S", "4b", 0.25, 0.4295, 0.7341]], "relaxed_in": "r²SCAN+rVV10", "starting_structure": "a calculated one, made by putting other elements into a structure from the Materials Project or the Crystallography Open Database and relaxing it with the learned potential PET-OMat"}, "ground_state": {"method": "r²SCAN+rVV10", "program": "dft", "energy_above_hull_meV_per_atom": 0, "magnetic_order": "none"}, "notes_on_the_results": {"notes": ["Those differ slightly, which adds to the error of any difference between the runs, and can by itself fail a check.", "The field's k-mesh was a little too coarse. So HSE06's response is corrected by two thirds of the change that r²SCAN shows from that mesh to a converged one, since HSE06's electronic permittivity changed by about that share in our tests. Uncorrected, the mean electronic permittivity is 4.93."]}, "run_times": {"this_property": ["HSE06 single point (14 atoms, 16 k-points): 23 s on 16 vCPUs (AMD EPYC).", "HSE06 DFPT permittivity and Born charges with their ground state (14 atoms, 16 k-points): 11 min on 32 vCPUs (AMD EPYC).", "r²SCAN DFPT permittivity and Born charges with their ground state (14 atoms, 16 k-points): 79 s on 16 vCPUs (AMD EPYC).", "r²SCAN DFPT permittivity and Born charges with their ground state (14 atoms, 48 k-points, further k-points of its own for the field's response): 27 s on 16 vCPUs (AMD EPYC).", "Together these used 6.6 vCPU-hours."]}}